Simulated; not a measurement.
{"title": "On Co(0001) with an adatom, one Co atom takes 2 CO", "sort": "ligands on a metal's adatom", "process": "A model of a step in thermal atomic layer etching. Materials and reagents are varied systematically, so this pair needn't be a known or workable etch.", "surface": "Co(0001) with an adatom. The reacting atom is the added Co. It starts with 3 Co as neighbours.", "notation": "Each energy is that of its equation's right side less the left, so it's negative where energy is released. What isn't in square brackets is a gas.", "series": [{"series": "On metals with an adatom, a metal atom takes 2 CO", "what_changes": "the surface", "here": "Co(0001) with an adatom"}, {"series": "On Co(0001) with an adatom, one Co atom takes one CO after another", "what_changes": "their number", "here": 2}], "method": {"slab": "The slab was cut from the crystal at r²SCAN+rVV10's lattice, with 3 atomic layers, of which the lowest is held at the bulk's places. One further atom sits where the crystal would go on. For this record DFT relaxed all but the 25 held atoms of the slab's 76 (Co₇₆), in a periodic cell of 12.32 by 12.32 Å at 60° (1.31 nm²) that is 25 Å high.", "dft": "Plane-wave PAW DFT in our DFT code, with a cutoff of 570 eV (around which the plane waves fade out), a 3×3 mesh of k-points centred on Γ, Gaussian smearing of 0.1 eV and a dipole correction. Each gas is one molecule in a box, at the same cutoff. Structures were converged on r²SCAN+rVV10's own forces, to 0.03 eV/Å unless a doubt says otherwise, by our optimiser, in which a learned potential only chooses the next point. Each energy is then a single point with a search for lower electronic states, magnetic ones included. That search keeps the metal's magnetic order.", "search": "Each changed surface was searched with the potential PET-MAD-S 1.6, learned from r²SCAN without spin, with D3(BJ) added, in 144 relaxations from random starts, short hot dynamics and ligands placed anew. The lowest forms were then annealed and ranked again by a second learned potential, for further starts. Only forms in which every ligand is whole and bonded to the reacting atom, and no other metal atom has moved by over 1.6 Å, were counted. Each ligand also had to be no more than 0.3 Å further from the adatom than from the terrace, unless DFT left it with a short bond to the adatom. Molecules' shapes and spins were searched with the learned potential OrbMol-v2. DFT relaxed the lowest one or few of each, and its own lowest is given. A lower form may exist.", "crystal": "The bulk crystal is Co in the space group P6_3/mmc, relaxed in r²SCAN+rVV10, with a 22×22×12 mesh of k-points."}, "known_errors": ["This sort of step hasn't been checked against measurements on surfaces.", "A search with twice the effort and another seed led DFT to a form of one of the changed surfaces over 0.1 eV lower in 11 of 46 repeated cases (by up to 1.33 eV). Those repeats were made without any deeper search. On halides, slabs with 1.5 to 2.1 times the atoms changed 12 cases' energies by 0.076 eV on average (2.1% of their mean size), and by at most 0.22. VASP, on the same structures and where it found the same total moments, changed 26 cases' energies by 0.035 eV on average (1.3% of their mean size), and by at most 0.18. A finer k-mesh changed 24 cases' energies by 0.007 eV on average (0.2% of their mean size), and by at most 0.08.", "Molecules and crystals passed our check of the changes between like cases, against measured or tabulated enthalpies, which include the vibrations that these energies lack. r²SCAN+rVV10's mean errors, with their shares of the enthalpies' mean size, were 0.17 eV (5%) for 19 sublimations of halides, 0.10 eV (9%) for 13 gaseous dimers and adducts, 0.31 eV (33%) for 9 gas reactions that each exchange two to four F for Cl (half of it from InF₃ alone) and 0.33 eV (35%) for 4 reactions that form gaseous acetylacetonates. In the first two groups its values mostly lie above the enthalpies. On r²SCAN+rVV10's structures the four shares were 4, 8, 50 and 52% in HSE06-D3(BJ); 11, 10, 39 and 46% in rev-vdW-DF2; 43, 42, 41 and 53% in RPBE; 4, 5, 35 and 24% in ωB97M-V.", "No carbonyl was checked against measurements, and these methods may all bind CO far too strongly. The hybrids bind two CO to gaseous CoCl₂, NiCl₂ and CuCl 24 to 59% more weakly than r²SCAN+rVV10 does.", "Energies are electronic ones, extrapolated to no smearing, with no zero-point, thermal or entropy terms and no spin–orbit coupling. They hold for this slab and coverage, and the slab's size wasn't varied for this case.", "These are differences between minima. No barrier was calculated, nor any decomposition of the ligands, and each gas is the one written molecule, though some would condense or form larger ones."], "values": [{"quantity": "energy to take up the last ligand", "definition": "[the surface with 1 CO on its Co atom] + CO → [the surface with 2 CO on its Co atom]", "eV": {"r²SCAN+rVV10": -2.12, "rev-vdW-DF2": -1.99, "RPBE": -1.33}}, {"quantity": "energy for the atom to leave with its ligands", "definition": "[the surface with 2 CO on its Co atom] → [the surface without its Co atom] + Co(CO)₂", "eV": {"r²SCAN+rVV10": 4.24, "rev-vdW-DF2": 3.66, "RPBE": 2.24}, "agreement": "The 2 methods with dispersion agree on the sign, and span 0.58 eV, or 14% of r²SCAN+rVV10's value. RPBE, without dispersion, has the same sign as r²SCAN+rVV10."}, {"quantity": "energy of the whole removal from this site", "definition": "[the starting surface] + 2 CO → [the surface without its Co atom] + Co(CO)₂", "eV": {"r²SCAN+rVV10": 0.22, "rev-vdW-DF2": -0.09, "RPBE": -0.22}, "agreement": "The 2 methods with dispersion disagree on the sign, and span 0.31 eV, or 141% of r²SCAN+rVV10's value. RPBE, without dispersion, has the opposite sign to r²SCAN+rVV10."}, {"quantity": "energy of the whole removal from the bulk crystal", "definition": "[one Co atom's share of the bulk crystal] + 2 CO → Co(CO)₂", "eV": {"r²SCAN+rVV10": 1.07, "rev-vdW-DF2": 0.99, "RPBE": 0.63}, "agreement": "The 2 methods with dispersion agree on the sign, and span 0.08 eV, or 7% of r²SCAN+rVV10's value. RPBE, without dispersion, has the same sign as r²SCAN+rVV10."}], "notes": ["With 1 CO, a ligand lies over 0.3 Å nearer to a terrace atom than to the adatom, but still has a bond to both.", "With 1 CO, a CO is bound side-on, by its O too.", "With 2 CO, a CO is bound side-on, by its O too."], "states": {"about": "All of these are r²SCAN+rVV10's, unless a key names another method. An atom's number is its place in the cell, and a bonded neighbour is any atom within about 1.3 times the sum of the covalent radii. Atoms' moments are Hirshfeld's. Where a molecule has no bound empty level, its LUMO is a state of its box. A d band's centre is taken from 10 eV below the Fermi level to 5 eV above. The dipole is the whole cell's, and is positive where its positive end is on top. Numbers differ from state to state. Positions are those of the reacting atom, its ligands and their bonded neighbours, or of the atoms around a vacancy, with the vacuum along +z.", "each": [{"state": "the starting surface", "formula": "Co₇₆", "bonded_neighbours_Å": {"Co76": "Co69 2.24, Co68 2.25, Co64 2.25"}, "bonds_that_tie_it_to_the_surface_Å": {"Co76": [2.24, 2.25, 2.25]}, "bader_charges_e": {"Co76": 0.11}, "moments_muB": {"cell": 134.24, "Co76": 2.3}, "work_function_eV": 4.73, "d_band_centres_from_the_fermi_level_eV": {"Co76": -2.08}, "cell's_moment_by_method_muB": {"r²SCAN+rVV10": 134.2, "rev-vdW-DF2": 128.9, "RPBE": 128.9}, "dipole_e_Å": 0.25, "positions_Å": "Co64 9.86 4.18 9.93; Co68 8.59 6.41 9.95; Co69 11.16 6.42 9.93; Co76 9.89 5.67 11.62"}, {"state": "the surface with 1 CO on its Co atom", "formula": "Co₇₆CO", "other_starts_relaxed_by_dft_lie_higher_by_eV": [0.42], "bonded_neighbours_Å": {"Co76": "O78 2.04, C77 2.17, Co64 2.25, Co69 2.28, Co65 2.54, Co68 2.78"}, "bonds_that_tie_it_to_the_surface_Å": {"Co76": [2.25, 2.28, 2.54, 2.78]}, "ligands'_bonds_to_metal_atoms_Å": ["CO: C77–Co68 2.01, C77–Co69 2.07, C77–Co73 1.86, C77–Co76 2.17, O78–Co76 2.04"], "rise_from_its_starting_place_Å": 0.1, "bader_charges_e": {"Co76": 0.41, "C77": 0.38, "sum over the ligands": -0.78}, "moments_muB": {"cell": 133.44, "Co76": 2.07, "C77": -0.12}, "work_function_eV": 4.91, "d_band_centres_from_the_fermi_level_eV": {"Co76": -1.81}, "dipole_e_Å": 0.12}, {"state": "the surface with 2 CO on its Co atom", "formula": "Co₇₆C₂O₂", "other_starts_relaxed_by_dft_lie_higher_by_eV": [0.01, 0.37], "bonded_neighbours_Å": {"Co76": "O80 1.98, O78 1.98, C77 2.08, C79 2.09, Co64 2.32, Co69 2.34, Co65 2.72, Co68 2.73"}, "bonds_that_tie_it_to_the_surface_Å": {"Co76": [2.32, 2.34, 2.72, 2.73]}, "ligands'_bonds_to_metal_atoms_Å": ["CO: C77–Co63 1.87, C77–Co64 2.05, C77–Co68 2.02, C77–Co76 2.08, O78–Co76 1.98", "CO: C79–Co65 1.98, C79–Co69 2.08, C79–Co70 1.87, C79–Co76 2.09, O80–Co76 1.98"], "rise_from_its_starting_place_Å": 0.21, "bader_charges_e": {"Co76": 0.73, "C77": 0.32, "C79": 0.33, "sum over the ligands": -1.63}, "moments_muB": {"cell": 132.92, "Co76": 1.87, "C77": -0.12, "C79": -0.12}, "work_function_eV": 5.16, "d_band_centres_from_the_fermi_level_eV": {"Co76": -1.78}, "cell's_moment_by_method_muB": {"r²SCAN+rVV10": 132.9, "rev-vdW-DF2": 125.6, "RPBE": 126.2}, "dipole_e_Å": -0.06, "positions_Å": "Co63 7.34 4.29 10.04; Co64 9.82 4.22 9.92; Co65 12.27 4.34 10.06; Co68 8.66 6.40 10.09; Co69 11.11 6.53 9.92; Co70 13.63 6.45 10.03; Co76 10.48 5.36 11.84; C77 8.52 4.85 11.37; O78 8.72 4.86 12.60; C79 12.45 5.84 11.35; O80 12.24 5.87 12.57"}, {"state": "CO", "formula": "CO", "bader_charges_e": {"C1": 1.21}}, {"state": "the surface without its Co atom", "formula": "Co₇₅", "moments_muB": {"cell": 129.37}, "work_function_eV": 5.03, "dipole_e_Å": -0.01}, {"state": "Co(CO)₂", "formula": "CoC₂O₂", "other_starts_relaxed_by_dft_lie_higher_by_eV": [0.02], "bonded_neighbours_Å": {"Co1": "C4 1.77, C2 1.77"}, "bader_charges_e": {"Co1": 0.54, "C2": 0.9, "C4": 0.9}, "moments_muB": {"molecule": 1.0, "Co1": 1.22}, "homo_lumo_gap_eV": {"r²SCAN+rVV10": 1.6}, "positions_Å": "Co1 7.55 8.89 8.43; C2 8.10 10.50 8.91; O3 8.53 11.53 9.17; C4 7.74 7.39 7.51; O5 7.95 6.45 6.89"}]}, "run_times": ["r²SCAN+rVV10 relaxation in our DFT code, with the learned potential PET-OMat choosing the steps, 2 runs (75 to 76 atoms): 1,879 to 3,106 s each on 32 vCPUs (AMD EPYC, Intel Xeon).", "r²SCAN+rVV10 single point in our DFT code, with a search for lower electronic states, 10 runs (75 to 80 atoms): 551 to 1,557 s each on 32 vCPUs (AMD EPYC, Intel Xeon).", "rev-vdW-DF2 single point in our DFT code, with a search for lower electronic states, 4 runs (75 to 80 atoms): 205 to 386 s each on 32 vCPUs (AMD EPYC, Intel Xeon).", "RPBE single point in our DFT code, with a search for lower electronic states, 4 runs (75 to 80 atoms): 187 to 502 s each on 32 vCPUs (AMD EPYC, Intel Xeon).", "search for low forms with the learned potential PET-MAD and D3(BJ), 3 runs (75 to 80 atoms): 746 to 1,696 s each on 16 vCPUs (AMD EPYC, Intel Xeon).", "r²SCAN+rVV10 relaxation in our DFT code, with the learned potential PET-MAD choosing the steps, 8 runs (78 to 80 atoms): 1,212 to 3,873 s each on 32 vCPUs (AMD EPYC, Intel Xeon).", "anneals by molecular dynamics, and relaxations with a learned potential, and not DFT, 3 runs (75 to 80 atoms): 47 to 116 s each on one shared H100.", "search for a molecule's low forms with the learned potential OrbMol-v2, 2 runs (3 to 5 atoms): 7 to 22 s each on 8 vCPUs (AMD EPYC, Intel Xeon).", "r²SCAN+rVV10 relaxation of a molecule in our DFT code, with the learned potential OrbMol-v2 choosing the steps, 3 runs (2 to 5 atoms): 11 to 290 s each on 16 vCPUs (AMD EPYC).", "r²SCAN+rVV10 single point of a molecule in our DFT code, with a search for lower electronic states (2 atoms): 36 s on 8 vCPUs (AMD EPYC).", "rev-vdW-DF2 single point of a molecule in our DFT code, with a search for lower electronic states (2 atoms): 18 s on 8 vCPUs (AMD EPYC).", "RPBE single point of a molecule in our DFT code, with a search for lower electronic states (2 atoms): 11 s on 8 vCPUs (AMD EPYC).", "r²SCAN+rVV10 single point of a molecule in our DFT code, with a search for lower electronic states, 2 runs (5 atoms): 109 to 119 s each on 16 vCPUs (AMD EPYC).", "rev-vdW-DF2 single point of a molecule in our DFT code, with a search for lower electronic states (5 atoms): 56 s on 16 vCPUs (AMD EPYC).", "RPBE single point of a molecule in our DFT code, with a search for lower electronic states (5 atoms): 43 s on 16 vCPUs (AMD EPYC).", "r²SCAN+rVV10 single point of the bulk crystal in our DFT code, with a search for lower electronic states (2 atoms): 6 s on 16 vCPUs (AMD EPYC).", "rev-vdW-DF2 single point of the bulk crystal in our DFT code, with a search for lower electronic states (2 atoms): 6 s on 16 vCPUs (AMD EPYC).", "RPBE single point of the bulk crystal in our DFT code, with a search for lower electronic states (2 atoms): 4 s on 16 vCPUs (AMD EPYC)."]}